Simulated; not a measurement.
{"material": "amorphous SiO₂/largely crystalline HfO₂ with an oxide layer of 50% Ba and 50% Po", "family": "dipole layers between amorphous silica and largely crystalline hafnia", "design": {"dopant": "Ba", "codopant": "Po", "share": 50}, "added_cations_1e14_per_cm2": {"Ba": 3.63, "Po": 3.63}, "method": "Learned potentials made this structure. NEP89 quenched the two films, and PET-MAD relaxed them, and then, with every mass set to 25 u, melted the middle of the stack at 5000 K, held it at 3200 K for 4.5 ps, cooled it to 1400 K in 9 ps and then to 100 K, and relaxed it. r²SCAN at 500 eV (PAW, Γ point, dipole correction) then relaxed it for up to 12 steps, towards 0.12 eV/Å. Atoms tagged 0 stayed where the potentials put them, and those tagged 2 moved as one body. The undoped stacks' and crystalline oxides' values were calculated beforehand in the DFT code, with the same PAW files. A threshold shift is the vacuum step of a blank, which is the same stack with a layer of HfO₂, less this stack's.", "check_against_measurements": "This method missed its check: for six elements, differences between mean shifts were 0.32 V off, where 0.25 was allowed and predicting no change gives 0.44. That supports a large change's direction, and not its size. The other quantities are unchecked. No measured shift was compared for Ba. No measured shift was compared for Po.", "limits": "There is no silicon channel, gate metal or fixed charge, and the layer was put at the interface by hand. The potentials have no explicit long-range electrostatics. PET-MAD's energies favour large dipoles more than r²SCAN's do, so it probably exaggerates differences between layers. The slab's free faces can set its gap. The melt's height is fixed by an assumed volume for each oxide, which the added thickness mostly repeats.", "note": "This is one small glass. Its step scatters from glass to glass by 0.6 to 1.2 V, depending on the layer, so only the mean of many is a prediction. A state's shares are as the DFT code divides it among the atoms, and another division would give other shares.", "zero_of_the_shifts": "The blank only adds HfO₂ to HfO₂, which should shift nothing, yet its vacuum step lies 0.26 ± 0.05 V from that of the stack with no layer, for an unknown cause. So the zero of these shifts is unsure by about that much, and those from the blank were mostly more negative than the measured ones.", "threshold_shift_of_all_cells_V": {"mean": -1.152, "standard_error": 0.073, "cells": 127, "mean_from_the_stack_with_no_layer": -0.888}, "r2SCAN": {"vacuum_step_hafnia_less_silica_eV": 1.444, "slab_gap_eV": 2.0, "highest_filled_state_shares": {"Si": 0.0, "O": 0.96, "Hf": 0.04, "Ba": 0.0, "Po": 0.0}, "lowest_empty_state_shares": {"Si": 0.03, "O": 0.44, "Hf": 0.03, "Ba": 0.01, "Po": 0.49}, "threshold_shift_V": -3.361, "largest_force_left_eV_per_angstrom": 0.068, "dopants": {"Ba": {"effective_coordination_number": 7.27, "oxygen_bond_angstrom": 2.778, "share_of_its_oxygens_on_Si": 0.41, "share_of_its_oxygens_on_Hf": 0.71}, "Po": {"effective_coordination_number": 3.78, "oxygen_bond_angstrom": 2.091, "share_of_its_oxygens_on_Si": 0.56, "share_of_its_oxygens_on_Hf": 0.56}}, "Si_O_Si_bridges": 40, "oxygens_on_one_Si": 17, "O_O_bonds": 0}, "structure_from_the_learned_potentials": {"cell_angstrom": [10.5, 10.5, 30.0], "elements": "Si Si O O Si O Si O O O O O Si O O O Si O O O O Si O O Si O O O O O Si O O O O O O Si O O Si O O O Si O O O O O O Si O Si O O O Si O Si Si O Si Si Si Si Si O Si O Si O O O O Hf O Hf O O Hf O O Hf Hf Hf O Hf Hf O Hf O O O O O O O O Hf Hf O O O Hf Hf O Hf O O O O O Hf O O Hf Hf O O O Hf O O O O O Hf O O O Hf Hf O O O O Hf Hf Hf O O O O O Ba O Po O Ba O O Po Po O Ba Po O O O Ba O O O", "tags": "11101100101010010100111100111001100011101110011100100000011110100000011022212222111112112111122221212221221222112112221111211121112221221121212111111111111111111111", "positions_angstrom": [[9.089, 7.434, 14.727], [0.875, 2.797, 12.178], [9.494, 7.655, 10.195], [8.092, 8.083, 7.945], [0.133, 2.442, 9.255], [1.758, 7.039, 12.033], [3.524, 4.917, 7.97], [3.116, 3.634, 7.026], [3.251, 0.697, 10.855], [4.098, 6.416, 5.478], [4.821, 3.22, 11.547], [0.769, 2.7, 6.049], [10.034, 0.554, 11.362], [2.774, 8.664, 6.448], [2.64, 6.227, 7.611], [7.746, 1.764, 9.773], [5.498, 5.743, 6.111], [0.322, 3.283, 10.676], [1.29, 6.825, 5.523], [4.812, 10.078, 6.042], [5.494, 9.913, 10.265], [4.5, 4.643, 10.856], [0.844, 10.322, 17.57], [8.896, 1.554, 11.994], [6.309, 0.128, 6.237], [5.06, 5.32, 7.617], [6.444, 1.238, 11.92], [4.3, 5.707, 12.101], [3.432, 4.67, 9.595], [6.863, 2.955, 7.68], [2.055, 2.389, 7.005], [5.059, 1.808, 9.252], [3.175, 4.299, 18.017], [10.346, 6.828, 7.864], [1.585, 2.335, 8.564], [8.13, 5.674, 8.958], [0.83, 1.145, 12.157], [7.603, 2.23, 11.3], [3.676, 9.163, 18.861], [6.619, 6.899, 6.054], [0.102, 1.234, 17.581], [10.25, 0.923, 9.763], [7.751, 6.527, 11.496], [3.594, 10.123, 8.478], [2.75, 7.057, 6.217], [7.717, 3.864, 11.31], [5.863, 5.172, 10.161], [7.409, 9.091, 11.765], [6.418, 1.572, 5.477], [9.166, 7.465, 5.623], [5.016, 4.161, 16.084], [3.431, 10.082, 6.871], [10.021, 4.987, 6.112], [7.791, 7.989, 6.337], [2.642, 0.963, 6.507], [6.151, 4.342, 5.503], [6.517, 0.387, 7.822], [6.124, 10.043, 11.773], [9.883, 9.505, 11.568], [4.331, 0.42, 9.72], [4.837, 2.6, 15.743], [9.66, 3.036, 8.033], [7.43, 5.332, 10.462], [9.029, 7.041, 8.784], [10.364, 6.546, 6.253], [6.956, 3.012, 6.047], [6.589, 1.735, 8.707], [8.534, 3.008, 5.65], [9.867, 3.431, 6.458], [2.354, 3.216, 12.676], [8.695, 8.055, 11.681], [7.341, 9.453, 5.784], [5.953, 7.349, 24.517], [8.345, 9.098, 22.509], [3.145, 0.348, 24.464], [5.54, 1.948, 20.348], [5.624, 2.098, 22.706], [9.762, 0.344, 22.995], [5.952, 0.349, 24.517], [3.096, 9.099, 22.507], [0.387, 8.31, 17.513], [4.66, 0.217, 20.964], [10.124, 6.434, 18.017], [7.084, 0.421, 17.443], [9.241, 4.974, 16.85], [7.097, 9.098, 24.094], [4.924, 6.754, 15.368], [9.128, 2.405, 19.92], [4.511, 7.348, 22.99], [5.526, 2.438, 14.217], [2.994, 7.32, 19.197], [2.278, 7.106, 17.225], [0.231, 1.777, 15.967], [5.624, 5.598, 22.705], [3.095, 2.099, 22.508], [0.703, 0.345, 24.52], [3.095, 5.601, 22.508], [1.859, 5.616, 19.905], [8.393, 3.849, 24.469], [10.39, 5.645, 19.873], [1.848, 5.595, 24.095], [5.952, 3.849, 24.518], [0.373, 9.097, 22.707], [2.608, 5.307, 14.679], [7.098, 5.597, 24.095], [1.848, 2.096, 24.095], [8.243, 3.322, 15.811], [7.097, 2.097, 24.095], [0.703, 3.846, 24.523], [3.144, 3.848, 24.463], [6.161, 9.175, 17.639], [4.48, 7.467, 20.716], [8.345, 2.099, 22.51], [3.669, 5.686, 16.649], [7.561, 7.852, 15.139], [3.145, 7.348, 24.466], [9.761, 7.346, 22.995], [4.512, 3.849, 22.991], [9.127, 5.826, 14.961], [10.099, 3.856, 20.935], [8.094, 0.237, 15.709], [1.588, 3.511, 14.965], [0.373, 5.596, 22.708], [6.713, 0.417, 19.481], [1.217, 8.216, 19.437], [9.607, 7.241, 20.831], [0.372, 2.096, 22.71], [5.389, 9.176, 19.819], [7.224, 2.953, 19.994], [9.112, 9.002, 18.318], [0.705, 7.346, 24.52], [1.85, 9.095, 24.094], [9.761, 3.846, 22.996], [9.296, 7.682, 13.125], [8.394, 7.348, 24.469], [8.394, 0.347, 24.467], [7.069, 8.137, 20.102], [8.806, 9.006, 20.233], [4.512, 0.35, 22.992], [6.323, 7.421, 16.658], [5.623, 9.099, 22.704], [9.582, 0.413, 20.753], [8.345, 5.6, 22.51], [4.79, 6.623, 18.05], [8.987, 1.347, 18.009], [6.561, 5.58, 19.979], [5.649, 1.594, 16.74], [3.165, 6.836, 13.383], [3.957, 1.939, 19.141], [6.715, 5.02, 14.143], [7.412, 5.905, 17.207], [0.685, 2.137, 18.808], [4.088, 1.668, 12.779], [8.977, 1.773, 14.792], [3.216, 2.351, 15.421], [1.965, 0.045, 20.228], [2.712, 3.502, 19.752], [0.075, 3.304, 13.522], [10.242, 8.15, 15.597], [0.639, 4.356, 16.355], [1.557, 8.598, 10.186], [4.982, 9.974, 12.883], [9.218, 4.21, 18.748], [4.587, 3.823, 20.796]]}, "structure_after_r2SCAN": {"cell_angstrom": [10.5, 10.5, 30.0], "elements": "Si Si O O Si O Si O O O O O Si O O O Si O O O O Si O O Si O O O O O Si O O O O O O Si O O Si O O O Si O O O O O O Si O Si O O O Si O Si Si O Si Si Si Si Si O Si O Si O O O O Hf O Hf O O Hf O O Hf Hf Hf O Hf Hf O Hf O O O O O O O O Hf Hf O O O Hf Hf O Hf O O O O O Hf O O Hf Hf O O O Hf O O O O O Hf O O O Hf Hf O O O O Hf Hf Hf O O O O O Ba O Po O Ba O O Po Po O Ba Po O O O Ba O O O", "tags": "11101100101010010100111100111001100011101110011100100000011110100000011022212222111112112111122221212221221222112112221111211121112221221121212111111111111111111111", "positions_angstrom": [[9.043, 7.689, 14.635], [0.912, 2.939, 12.116], [9.478, 7.732, 10.161], [8.092, 8.083, 7.945], [0.14, 2.503, 9.253], [1.86, 7.364, 11.931], [3.524, 4.917, 7.97], [3.116, 3.634, 7.026], [3.194, 0.778, 10.831], [4.098, 6.416, 5.478], [4.858, 3.313, 11.475], [0.769, 2.7, 6.049], [9.95, 0.699, 11.391], [2.774, 8.664, 6.448], [2.64, 6.227, 7.611], [7.696, 1.776, 9.813], [5.498, 5.743, 6.111], [0.336, 3.396, 10.62], [1.29, 6.825, 5.523], [4.812, 10.078, 6.042], [5.432, 9.95, 10.273], [4.484, 4.752, 10.843], [0.797, 10.63, 17.443], [8.803, 1.672, 12.027], [6.309, 0.128, 6.237], [5.06, 5.32, 7.617], [6.338, 1.265, 11.933], [4.254, 5.79, 12.087], [3.416, 4.698, 9.585], [6.863, 2.955, 7.68], [2.055, 2.389, 7.005], [5.043, 1.822, 9.21], [2.986, 4.513, 17.706], [10.346, 6.828, 7.864], [1.585, 2.335, 8.564], [8.13, 5.674, 8.958], [0.751, 1.291, 12.173], [7.483, 2.286, 11.323], [3.606, 9.472, 18.678], [6.619, 6.899, 6.054], [0.071, 1.548, 17.469], [10.21, 1.024, 9.789], [7.747, 6.591, 11.466], [3.594, 10.123, 8.478], [2.75, 7.057, 6.217], [7.636, 3.918, 11.29], [5.832, 5.31, 10.132], [7.342, 9.132, 11.722], [6.418, 1.572, 5.477], [9.166, 7.465, 5.623], [4.956, 4.473, 15.91], [3.431, 10.082, 6.871], [10.021, 4.987, 6.112], [7.791, 7.989, 6.337], [2.642, 0.963, 6.507], [6.151, 4.342, 5.503], [6.517, 0.387, 7.822], [6.028, 10.044, 11.802], [9.783, 9.648, 11.5], [4.286, 0.465, 9.73], [4.832, 2.903, 15.621], [9.66, 3.036, 8.033], [7.396, 5.391, 10.455], [9.029, 7.041, 8.784], [10.364, 6.546, 6.253], [6.956, 3.012, 6.047], [6.589, 1.735, 8.707], [8.534, 3.008, 5.65], [9.867, 3.431, 6.458], [2.432, 3.291, 12.525], [8.667, 8.158, 11.622], [7.341, 9.453, 5.784], [5.842, 7.663, 24.333], [8.234, 9.412, 22.326], [3.035, 0.662, 24.28], [5.433, 2.291, 20.179], [5.513, 2.413, 22.522], [9.651, 0.659, 22.811], [5.842, 0.664, 24.333], [2.985, 9.414, 22.323], [0.295, 8.632, 17.405], [4.56, 0.552, 20.776], [10.054, 6.752, 17.92], [7.055, 0.713, 17.326], [9.162, 5.309, 16.794], [6.986, 9.412, 23.91], [4.856, 7.067, 15.202], [9.018, 2.695, 19.805], [4.4, 7.663, 22.806], [5.547, 2.705, 14.102], [2.903, 7.65, 19.072], [2.199, 7.411, 17.08], [0.205, 2.083, 15.854], [5.513, 5.912, 22.521], [2.984, 2.414, 22.324], [0.593, 0.66, 24.336], [2.984, 5.916, 22.324], [1.792, 5.893, 19.679], [8.283, 4.164, 24.285], [10.325, 5.931, 19.778], [1.738, 5.91, 23.911], [5.842, 4.164, 24.335], [0.263, 9.412, 22.523], [2.554, 5.608, 14.522], [6.987, 5.912, 23.911], [1.738, 2.411, 23.911], [8.134, 3.649, 15.777], [6.987, 2.412, 23.911], [0.592, 4.161, 24.339], [3.033, 4.163, 24.279], [6.086, 9.502, 17.452], [4.388, 7.794, 20.54], [8.234, 2.414, 22.327], [3.584, 6.007, 16.526], [7.497, 8.121, 14.972], [3.034, 7.663, 24.282], [9.65, 7.66, 22.811], [4.401, 4.164, 22.807], [9.064, 6.089, 14.876], [10.044, 4.132, 20.77], [8.038, 0.575, 15.545], [1.551, 3.817, 14.895], [0.262, 5.911, 22.524], [6.638, 0.738, 19.325], [1.139, 8.541, 19.32], [9.508, 7.554, 20.647], [0.262, 2.411, 22.526], [5.291, 9.512, 19.671], [7.131, 3.278, 19.827], [9.017, 9.339, 18.157], [0.594, 7.661, 24.336], [1.739, 9.41, 23.91], [9.65, 4.16, 22.812], [9.321, 7.825, 13.034], [8.283, 7.663, 24.286], [8.283, 0.661, 24.284], [6.975, 8.467, 19.905], [8.706, 9.316, 20.092], [4.402, 0.664, 22.808], [6.241, 7.746, 16.516], [5.512, 9.414, 22.52], [9.496, 0.724, 20.567], [8.234, 5.915, 22.326], [4.721, 6.906, 17.894], [8.953, 1.667, 17.865], [6.512, 5.913, 19.912], [5.628, 1.912, 16.625], [3.24, 7.118, 13.282], [3.87, 2.243, 18.936], [6.688, 5.346, 14.078], [7.347, 6.259, 17.084], [0.664, 2.471, 18.67], [4.107, 1.88, 12.783], [8.915, 2.151, 14.766], [3.242, 2.59, 15.175], [1.889, 0.367, 20.125], [2.62, 3.787, 19.514], [0.14, 3.583, 13.395], [10.172, 8.452, 15.481], [0.543, 4.66, 16.209], [1.489, 8.917, 10.157], [4.899, 9.906, 12.896], [9.144, 4.508, 18.63], [4.485, 4.153, 20.587]]}, "run_times": ["melt and quench of 2 cells with the learned potential PET-MAD, 64 runs (164 atoms): 2,503 to 6,316 s each on 4 vCPUs (AMD EPYC, Intel Xeon).", "r²SCAN relaxation, 127 runs (164 atoms): 469 to 2,619 s each on 16 vCPUs (AMD EPYC, Intel Xeon).", "HSE06 single point, 4 runs (164 atoms): 750 to 1,124 s each on 16 vCPUs (AMD EPYC, Intel Xeon)."]}